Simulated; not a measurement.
{"film": "amorphous Si₂N₂O", "guest": "Mo", "method": "Plane-wave PAW DFT in our DFT code, at Γ, in fixed periodic cells with one added atom of the guest. Many starts were proposed by a learned potential, and r²SCAN found every structure here, with a cutoff of 330 eV, coarse grids and a held total spin. Energies are single points at those structures, with a free spin and the program's search for lower electronic states, in r²SCAN, r²SCAN+rVV10 and PBEsol at 570 eV, and in HSE06 and DD-PBE0 at 510 eV. (The cutoffs are smooth, and the program's warnings quote their upper ends, 10% higher.) Another method may prefer another site, spin or path than r²SCAN's. DD-PBE0 is PBE0 with 1/ε∞ of exact exchange, here 0.3. A full shell with a wide gap was tested for a magnetic state only in r²SCAN. There is no spin–orbit coupling, and no thermal or zero-point term. A cell's highest filled and lowest empty Kohn–Sham levels are given where they lie at the guest, shifted for its images, which can put them outside the gap.", "cells": "The film is modelled by 6 periodic cells, with no surface, which were chosen from 32 for a low energy, a wide gap and few dangling bonds. First the learned potential PET-MAD-S 1.6 quenched 1 from the melt at a median rate of about 60 K/ps, with springs to keep hot anions from pairing; learned NEP potentials quenched 5 from the melt at a median rate of about 4 K/ps and a chosen density, with springs against gas molecules, and the learned PET-MAD-S 1.6 annealed those. r²SCAN, in an earlier build of our DFT code, then aged each by keeping whichever of over 100 local disturbances lowered it, and r²SCAN+rVV10 relaxed it to zero stress. This record uses 3 of them.", "check_against_measurements": "We found no measured energy of solution or charge level to check these against. Ten ions' bonds in silica, two silicate glasses and As₂Se₃ were a mean of 3.7% from those in X-ray absorption, and mostly too long, which missed our mark of 3%. The measured ions have compensating charges nearby, which these lack, and six are in a glass of another composition.", "known_errors": "Cells scatter by a median 0.14 eV, and in 10 trials another seed's first search moved the stablest energy by a mean of 0.15 eV (each about 6% of a typical one), and at worst by 0.65 eV. In cells four times as large, 9 energies at charge +1 moved by a mean of 0.02 eV (about 1%), 16 at +2 by 0.10 eV (2%), and 10 at higher charges by 0.25 eV (5%), and at worst by 0.53 eV. About a tenth of charged sites have a potential that is centred away from the guest, and can be further off. VASP's r²SCAN, at the same structures, differed from 21 energies of solution by a mean of 0.04 eV (1.5%). A search twice as hard found a site over 0.1 eV lower for 16 of 81 charges, and ended that much higher for 3. Real films have rarer and deeper sites, and other defects, than a few small cells do, and their density may differ.", "film_alone": {"atoms_in_a_cell": {"N": 44, "O": 22, "Si": 44}, "density_g_per_cm3": 2.84, "r²SCAN_permittivity_at_Γ_as_a_median_of_three_cells": {"static": 6.3, "optical": 3.3}, "gap_at_Γ_eV": {"r²SCAN": 3.74, "r²SCAN+rVV10": 3.68, "PBEsol": 3.19, "HSE06": 4.68, "DD-PBE0": 5.89}, "flaws_summed_over_these_cells": {"O with 3 bonds": 1, "Si with 5 bonds": 1, "N with 4 bonds": 1, "N with 2 bonds": 1}}, "definitions": "An energy of solution is that of moving one atom from its own crystal (bcc Mo, relaxed in each semilocal method on a dense mesh), or from the vacuum, to the lowest site found in a cell. Any electrons go to or from the middle of that method's gap. A real contact sets another Fermi level, and each eV higher adds the charge × 1 eV, so a negative energy needn't mean that the metal dissolves. A charge is the whole cell's, and needn't be the guest's oxidation state. Its images are corrected by Kumagai and Oba's scheme. Charges from 0 to +3 were tried. A learned potential relaxed over 100 starts in a cell, in its voids and its bonds, and at each charge r²SCAN relaxed the lowest few and some others. The guest replaces no atom, so a slow reaction with the film could end lower. A charge has values only if r²SCAN leaves no loose electron, hole or spin in the film in at least half of the cells, though the film's own bonds may take up or give a pair of electrons. A level under 0 or over the gap lies in a band. Two of the film's atoms count as bonded up to 0.33 Å over their covalent radii's sum, unless both are Si, Ge, B or P and they share two or more N, O or C neighbours. A bond is listed as broken or made only if their distance also changes by over 0.5 Å, and a metal's contacts with metals, Si or Ge aren't listed.", "stablest_charge_at_mid-gap": {"r²SCAN": "0", "r²SCAN+rVV10": "0", "PBEsol": "0", "HSE06": "0", "DD-PBE0": "0"}, "its_mean_energy_of_solution_eV": {"from_its_crystal": {"r²SCAN": 2.6, "r²SCAN+rVV10": 2.52, "PBEsol": 3.13}, "from_the_free_atom": {"r²SCAN": -3.01, "r²SCAN+rVV10": -3.47, "PBEsol": -3.99, "HSE06": -2.71, "DD-PBE0": -2.65}}, "references'_moments_μB": {"the_free_atom": 6.0}, "mean_charge_levels_over_the_valence_edge_eV": {"r²SCAN": {"+1/0": 1.42}, "r²SCAN+rVV10": {"+2/+1": 0.65, "+1/0": 1.43}, "PBEsol": {"+3/+2": -0.33, "+2/+1": 0.43, "+1/0": 1.26}, "HSE06": {"+3/+2": 0.21, "+2/+1": 1.37, "+1/0": 2.02}, "DD-PBE0": {"+3/+2": 0.8, "+2/+1": 2.06, "+1/0": 2.65}}, "methods_agree_on": {"the_stablest_charge": true, "the_sign_from_its_crystal": true, "the_sign_from_the_free_atom": true}, "by_charge": {"0": {"mean_from_its_crystal_eV": {"r²SCAN": 2.6, "r²SCAN+rVV10": 2.52, "PBEsol": 3.13}, "mean_from_the_free_atom_eV": {"r²SCAN": -3.01, "r²SCAN+rVV10": -3.47, "PBEsol": -3.99, "HSE06": -2.71, "DD-PBE0": -2.65}, "r²SCAN_lowest_sites": {"cell 1": {"film's_bonds_changed": {"broken": {"Si–N": 2}}, "neighbours_Å": "N 1.98, N 2.11, Si 2.38, O 2.59, Si 2.62, N 2.71", "guest's_Bader_charge_e": 0.98, "cell's_moment_μB": 2.0, "guest's_Hirshfeld_moment_μB": 1.71, "highest_filled_level": {"over_the_film's_valence_edge_eV": 0.74, "share_on_the_guest": 0.59}, "lowest_empty_level": {"over_the_film's_valence_edge_eV": 2.23, "share_on_the_guest": 0.57}, "atoms_within_3.6_Å_of_the_guest_xyz": "N 1.61 1.15 0.05; N -1.98 0.10 0.71; Si -1.19 1.48 -1.42; O -0.16 0.37 2.56; Si 1.46 -0.12 -2.18; N 1.32 -1.78 1.56; Si -1.68 -0.31 2.35; N 0.03 2.67 -1.53; Si 1.18 -0.55 2.83; Si 1.36 2.86 -0.43; Si 2.96 0.67 1.01; O -1.66 0.57 -2.72; O 2.15 -1.62 -2.02; N -1.34 -1.97 2.40; Si -3.16 1.30 0.52; Si 0.04 -2.93 1.97; N -2.57 2.38 -0.74"}, "cell 2": {"from_its_crystal_eV": 2.37, "film's_bonds_changed": {"broken": {"Si–N": 1, "Si–O": 3}, "made": {"Si–N": 1, "Si–Si": 1}}, "neighbours_Å": "O 2.05, O 2.10, N 2.16, N 2.63", "cell's_moment_μB": 4.0, "guest's_Hirshfeld_moment_μB": 3.39, "highest_filled_level": {"over_the_film's_valence_edge_eV": 1.83, "share_on_the_guest": 0.71}}, "cell 3": {"from_its_crystal_eV": 2.18, "film's_bonds_changed": {"broken": {"Si–N": 4, "Si–O": 1}, "made": {"Si–N": 2, "Si–O": 1, "Si–Si": 1}}, "neighbours_Å": "N 1.95, N 1.96, N 2.02, Si 2.42", "cell's_moment_μB": 2.0, "guest's_Hirshfeld_moment_μB": 1.58, "highest_filled_level": {"over_the_film's_valence_edge_eV": 0.71, "share_on_the_guest": 0.57}, "lowest_empty_level": {"over_the_film's_valence_edge_eV": 2.22, "share_on_the_guest": 0.51}, "atoms_within_3.6_Å_of_the_guest_xyz": "N 0.81 1.53 0.88; N -1.56 0.64 -0.99; N 1.02 -1.74 -0.18; Si 0.40 -0.20 -2.38; Si -2.65 1.21 0.14; Si -1.05 1.48 -2.37; N 3.00 0.18 0.00; Si 2.63 -1.54 0.37; Si 2.48 1.35 1.23; N -0.39 -1.79 -2.53; Si -0.17 2.80 1.43; Si 0.54 -2.76 -1.44; N -2.98 -0.07 1.25; N -1.84 2.54 1.01; O -0.10 2.77 -1.99; N 2.04 0.07 -2.82; N -0.97 0.34 3.36"}}}, "+1": {"mean_from_its_crystal_eV": {"r²SCAN": 3.05, "r²SCAN+rVV10": 2.93, "PBEsol": 3.46}, "mean_from_the_free_atom_eV": {"r²SCAN": -2.56, "r²SCAN+rVV10": -3.06, "PBEsol": -3.66, "HSE06": -2.39, "DD-PBE0": -2.36}, "r²SCAN_lowest_sites": {"cell 1": {"charge_correction_in_that_eV": 0.28, "film's_bonds_changed": {"broken": {"Si–O": 1}}, "neighbours_Å": "O 1.96, O 2.24, N 2.37, Si 2.41, N 2.43", "guest's_Bader_charge_e": 1.26, "cell's_moment_μB": 3.0, "guest's_Hirshfeld_moment_μB": 2.54, "highest_filled_level": {"over_the_film's_valence_edge_eV": 0.41, "share_on_the_guest": 0.69}, "lowest_empty_level": {"over_the_film's_valence_edge_eV": 2.87, "share_on_the_guest": 0.63}}, "cell 2": {"charge_correction_in_that_eV": 0.37, "film's_bonds_changed": {"broken": {"Si–N": 1, "Si–O": 3}, "made": {"Si–N": 1, "Si–Si": 1}}, "neighbours_Å": "O 1.91, O 1.97, N 2.07", "cell's_moment_μB": 3.0, "guest's_Hirshfeld_moment_μB": 2.55, "highest_filled_level": {"over_the_film's_valence_edge_eV": 0.42, "share_on_the_guest": 0.61}, "lowest_empty_level": {"over_the_film's_valence_edge_eV": 1.68, "share_on_the_guest": 0.66}}, "cell 3": {"from_its_crystal_eV": 3.13, "charge_correction_in_that_eV": 0.26, "film's_bonds_changed": {"broken": {"Si–N": 4, "Si–O": 2}, "made": {"Si–N": 2, "Si–O": 2, "Si–Si": 1}}, "neighbours_Å": "N 1.89, N 1.94, N 1.94, N 2.59, Si 2.67", "guest's_Bader_charge_e": 1.61, "cell's_moment_μB": 1.0, "guest's_Hirshfeld_moment_μB": 0.85, "highest_filled_level": {"over_the_film's_valence_edge_eV": -0.57, "share_on_the_guest": 0.57}, "lowest_empty_level": {"over_the_film's_valence_edge_eV": 0.71, "share_on_the_guest": 0.59}}}}, "+2": {"mean_from_its_crystal_eV": {"r²SCAN+rVV10": 4.12, "PBEsol": 4.62}, "mean_from_the_free_atom_eV": {"r²SCAN+rVV10": -1.86, "PBEsol": -2.5, "HSE06": -1.42, "DD-PBE0": -1.47}, "r²SCAN_lowest_sites": {"cell 2": {"from_its_crystal_eV": 3.65, "charge_correction_in_that_eV": 1.05, "film's_bonds_changed": {"broken": {"Si–O": 1}}, "neighbours_Å": "O 2.06, O 2.18, N 2.30, N 2.57", "guest's_Bader_charge_e": 1.4, "cell's_moment_μB": 4.0, "guest's_Hirshfeld_moment_μB": 3.42, "highest_filled_level": {"over_the_film's_valence_edge_eV": -0.25, "share_on_the_guest": 0.73}}, "cell 3": {"charge_correction_in_that_eV": 1.05, "film's_bonds_changed": {"broken": {"Si–N": 2}, "made": {"Si–N": 2}}, "neighbours_Å": "N 2.10, N 2.23, N 2.31, N 2.71", "guest's_Bader_charge_e": 1.3, "cell's_moment_μB": 4.0, "guest's_Hirshfeld_moment_μB": 3.26, "highest_filled_level": {"over_the_film's_valence_edge_eV": -0.76, "share_on_the_guest": 0.59}, "lowest_empty_level": {"over_the_film's_valence_edge_eV": 1.42, "share_on_the_guest": 0.59}}}}, "+3": {"mean_from_its_crystal_eV": {"r²SCAN": 6.54, "r²SCAN+rVV10": 6.32, "PBEsol": 6.55}, "mean_from_the_free_atom_eV": {"r²SCAN": 0.92, "r²SCAN+rVV10": 0.33, "PBEsol": -0.57, "HSE06": 0.71, "DD-PBE0": 0.67}, "r²SCAN_lowest_sites": {"cell 1": {"charge_correction_in_that_eV": 2.31, "film's_bonds_changed": {"broken": {"Si–N": 1, "Si–O": 1}, "made": {"Si–O": 2}}, "neighbours_Å": "N 2.16, N 2.16, O 2.19, N 2.28, N 2.29, O 2.69", "guest's_Bader_charge_e": 1.69, "cell's_moment_μB": 3.0, "guest's_Hirshfeld_moment_μB": 2.45, "lowest_empty_level": {"over_the_film's_valence_edge_eV": 0.27, "share_on_the_guest": 0.63}}, "cell 2": {"from_its_crystal_eV": 5.65, "charge_correction_in_that_eV": 2.3, "film's_bonds_changed": {"broken": {"Si–O": 1}}, "neighbours_Å": "O 1.97, N 2.21, O 2.27, N 2.34, N 2.48", "guest's_Bader_charge_e": 1.76, "cell's_moment_μB": 3.0, "guest's_Hirshfeld_moment_μB": 2.56, "highest_filled_level": {"over_the_film's_valence_edge_eV": -1.52, "share_on_the_guest": 0.57}, "lowest_empty_level": {"over_the_film's_valence_edge_eV": 0.16, "share_on_the_guest": 0.63}}, "cell 3": {"from_its_crystal_eV": 7.21, "charge_correction_in_that_eV": 2.38, "film's_bonds_changed": {"broken": {"Si–N": 2}, "made": {"Si–N": 2}}, "neighbours_Å": "N 1.91, N 2.20, N 2.28, N 2.72", "guest's_Bader_charge_e": 1.6, "cell's_moment_μB": 3.0, "guest's_Hirshfeld_moment_μB": 2.6, "highest_filled_level": {"over_the_film's_valence_edge_eV": -2.22, "share_on_the_guest": 0.59}, "lowest_empty_level": {"over_the_film's_valence_edge_eV": -1.19, "share_on_the_guest": 0.54}}}}}, "doubts": ["Some of these results are doubtful; see the notes after them."], "notes_on_the_results": {"doubts": ["No lower charge than the stablest was tried.", "At charge 0 in cell 2, the guest binds to or undoes a flaw of the cell's own (O with 3 bonds, Si with 5 bonds), which may hold some of the charge, and may be rarer in a real film.", "At charge 0 in cell 2, the film ends 0.26 eV lower in r²SCAN once the guest is taken out again, and that gain isn't counted.", "At charge 0 in cell 3, the guest binds to or undoes a flaw of the cell's own (N with 2 bonds), which may hold some of the charge, and may be rarer in a real film.", "At charge 0, the cells' sites rank quite differently in PBEsol than in r²SCAN, so the mean there is probably too high, and its levels unsure.", "At charge +1 in cell 2, the guest binds to or undoes a flaw of the cell's own (O with 3 bonds, Si with 5 bonds), which may hold some of the charge, and may be rarer in a real film.", "At charge +1 in cell 2, the film ends 0.26 eV lower in r²SCAN once the guest is taken out again, and that gain isn't counted.", "At charge +1 in cell 3, the guest binds to or undoes a flaw of the cell's own (N with 2 bonds), which may hold some of the charge, and may be rarer in a real film.", "At charge +1, the cells' sites rank quite differently in PBEsol than in r²SCAN, so the mean there is probably too high, and its levels unsure.", "At charge +2 in cell 2, the guest binds to or undoes a flaw of the cell's own (Si with 5 bonds), which may hold some of the charge, and may be rarer in a real film.", "At charge +2 in cell 3, the guest binds to or undoes a flaw of the cell's own (N with 2 bonds), which may hold some of the charge, and may be rarer in a real film.", "At charge +2, the cells' sites rank quite differently in PBEsol than in r²SCAN, so the mean there is probably too high, and its levels unsure.", "At charge +3 in cell 2, the guest binds to or undoes a flaw of the cell's own (Si with 5 bonds), which may hold some of the charge, and may be rarer in a real film.", "At charge +3 in cell 3, the guest binds to or undoes a flaw of the cell's own (N with 2 bonds), which may hold some of the charge, and may be rarer in a real film."]}, "run_times": ["the guest's starting places, by geometry alone, 3 runs: 12 to 15 s each on 4 vCPUs (Intel Xeon).", "relaxations with a learned potential, and not DFT, 24 runs (111 atoms): 5 to 27 s each on one shared H100.", "relaxations at each charge, in r²SCAN at the searches' cutoff, in our DFT code, 3 runs (111 atoms): 197 to 221 s each on one H200.", "relaxations at each charge, in r²SCAN at the searches' cutoff, in our DFT code, 4 runs (111 atoms): 520 to 5,670 s each on 4 vCPUs (AMD EPYC, Intel Xeon).", "single points in r²SCAN, then r²SCAN+rVV10, then PBEsol, with the search for lower states, in our DFT code, 15 runs (110 to 111 atoms): 54 to 1,326 s each on 8 vCPUs (AMD EPYC, Intel Xeon).", "single points in HSE06, then DD-PBE0, with the search for lower states, in our DFT code, 3 runs (110 atoms): 12 to 15 s each on one H200.", "single points in HSE06, then DD-PBE0, with the search for lower states, in our DFT code, 11 runs (111 atoms): 25 to 34 s each on one H100.", "relaxations of the film with the guest taken out, in r²SCAN at the searches' cutoff, in our DFT code, 3 runs (110 atoms): 127 to 754 s each on 4 vCPUs (AMD EPYC, Intel Xeon).", "single points in r²SCAN, with the search for lower states, in our DFT code, 3 runs (110 atoms): 155 to 384 s each on 8 vCPUs (AMD EPYC, Intel Xeon).", "single points in HSE06, then DD-PBE0, with the search for lower states, in our DFT code (111 atoms): 2,349 s on 16 vCPUs (Intel Xeon).", "the free atom in r²SCAN, in our DFT code (1 atoms): 24 s on 8 vCPUs (AMD EPYC).", "the free atom in r²SCAN+rVV10, in our DFT code (1 atoms): 32 s on 8 vCPUs (AMD EPYC).", "the free atom in PBEsol, in our DFT code (1 atoms): 15 s on 8 vCPUs (AMD EPYC).", "the free atom in HSE06, in our DFT code (1 atoms): 23 s on 8 vCPUs (AMD EPYC).", "the free atom in DD-PBE0, in our DFT code (1 atoms): 25 s on 8 vCPUs (AMD EPYC).", "the guest's own crystal, relaxed in r²SCAN, in our DFT code (1 atoms): 11 s on 8 vCPUs (AMD EPYC).", "the guest's own crystal, relaxed in r²SCAN+rVV10, in our DFT code (1 atoms): 14 s on 8 vCPUs (AMD EPYC).", "the guest's own crystal, relaxed in PBEsol, in our DFT code (1 atoms): 8 s on 8 vCPUs (AMD EPYC)."]}